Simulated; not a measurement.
{"formula": "VPd6Te", "space_group": "P4/mmm", "property": "magnetic moments under pressure", "method": {"name": "r²SCAN, from cells of slightly less and more volume with the shape and atoms relaxed, at 0 K", "program": "dft", "known_error": "In our tests of r²SCAN on three strongly magnetic metals, the net moment's fall with pressure was within 12% of the measured one in two of them, but three times too small in YFe₂, and in 29 crystals whose d ln m/d ln V was 1 or more, another meta-GGA found no magnetic order in half, and typically differed by a factor of two in the rest."}, "notes": ["The values leave out spin–orbit coupling.", "The remaining notes are on the crystal's structure and ground state.", "r²SCAN can give a metal moments that are too large, or that the real one lacks, and can choose the wrong order."], "caution": "The crystal's structure or ground state is in some doubt; see the notes after the results.", "values": {"log_moment_slope_with_log_volume": 1.38, "hydrostatic_bulk_modulus_GPa": 157}, "structure": {"cell": {"a": 3.959, "c": 7.997}, "sites": [["V", "1a", 0, 0, 0], ["Pd", "1c", 0.5, 0.5, 0], ["Pd", "1d", 0.5, 0.5, 0.5], ["Pd", "4i", 0, 0.5, 0.2336], ["Te", "1b", 0, 0, 0.5]], "relaxed_in": "r²SCAN", "starting_structure": "a calculated one from the Alexandria database"}, "ground_state": {"method": "r²SCAN", "program": "dft", "energy_above_hull_meV_per_atom": 54, "magnetic_order": "antiferromagnetic", "kind_of_order_is_decided_in_this_method": false}, "notes_on_the_results": {"notes": ["With 2% less and more volume (steps of 0.02 in ln V), and the shape and atoms relaxed, in the same magnetic order, the pressure changes by +3.33 and −2.97 GPa, which is a bulk modulus of 157 GPa. Each 1% of volume changes a by 0.31% and c by 0.38%.", "The integral of the spin density's size, which is 0.29 μB per atom, changes by −2.94% when squeezed and by +2.56% when stretched, so d ln m/d ln V is 1.38.", "The remaining notes are on the crystal's structure and ground state.", "The magnetic order is undecided, since the lowest states are too close to rank with confidence."]}, "run_times": {"this_property": ["r²SCAN relaxation in a fixed cell, 5 runs (16 atoms, 392 k-points, spin-polarised): from 23 s (1 step) to 99 s (3 steps) on 16 vCPUs, summing to 5.2 min."]}}